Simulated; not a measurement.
{"formula": "V0.5Ti0.5B2", "space_group": "P6/mmm", "property": "random alloy", "of": {"alloy": "V1-xTixB2", "x": 0.5}, "method": {"name": "r²SCAN on a special quasirandom cell of 60 atoms, at 0 K and without the entropy of mixing", "program": "The DFT code, and icet 4.0 for the arrangement", "known_error": "We have no test on such alloys, and in our tests on eight alloys of two metals, the mixing energy missed the measured or fitted one by 17 meV per atom on average, and by 48 in Cu–Au."}, "notes": ["The distances are means over each shared site's 12 nearest atoms.", "The formation energy is relative to ω-Ti (lower in r²SCAN than its usual form), bcc V and α-rhombohedral B."], "values": {"mixing_energy_meV_per_atom": 8.3, "interaction_parameter_eV_per_shared_site": 0.1, "formation_energy_eV_per_atom": -0.936, "density_g_per_cm3": 4.84, "volume_Å3_per_atom": 8.12, "volume_above_vegards_law_percent": -0.1, "mean_nearest_neighbour_distances_Å": {"V–B": 2.32, "Ti–B": 2.34}}, "structure": {"cell": {"a": 3.005, "c": 3.115}, "sites": [[{"V": 0.5, "Ti": 0.5}, "1a", 0, 0, 0], ["B", "2d", "1/3", "2/3", 0.5]], "relaxed_in": "r²SCAN", "starting_structure": "one between the relaxed VB2 and TiB2, both begun in the structure of VB2, which is a measured one from the Crystallography Open Database"}, "ground_state": {"method": "r²SCAN", "program": "dft", "energy_above_hull_meV_per_atom": 8}, "notes_on_the_results": {"notes": ["The mixing energy takes the end members on the cell's own k-points, and would be 8.1 meV per atom with them on their usual meshes. In our tests on small cells of metals, the k-points left errors of up to 4 meV per atom in the mixing energy.", "Neither end member was found to have moments, and the cell was calculated without spin. Another cell, which was started with parallel spins on V, gave a mixing energy of 8.3 meV per atom, at x = 0.5.", "The structure is the supercell's average, in VB2's symmetry, and the atoms lie up to 0.04 Å from its sites. A learned potential took the relaxation's first steps, and DFT finished it.", "Another structure of this formula, one from the Materials Project in space group P6/mmm, lies 4 meV per atom below the crystal, which counts as a tie, and has nearly the same volume."]}, "run_times": {"this_property": ["r²SCAN single point, 9 runs: from 3 s (3 atoms, 8×8×8 k-mesh, spin-polarised) to 9 s (3 atoms, 4,320 k-points) on 4 vCPUs, summing to 42 s.", "r²SCAN relaxation, 2 runs (3 atoms): 6 s (1,764 k-points, 6 steps) and 13 s (22×22×22 k-mesh, 5 steps) on 4 vCPUs (Intel Xeon).", "r²SCAN single point with band energies (3 atoms, 13×13×13 k-mesh, bands at 632 k-points): 5 s on 4 vCPUs (AMD EPYC).", "The learned potential PET-MAD, first guess at the structure, which DFT may not use (3 atoms): 12 s on 4 vCPUs (Intel Xeon).", "r²SCAN single point, 5 runs (3 atoms): from 4 s (448 k-points, spin-polarised) to 17 s (4,320 k-points) on 4 vCPUs (AMD EPYC), summing to 35 s.", "r²SCAN single point, 2 runs (60 atoms, 6×6×6 k-mesh): 1.7 to 1.8 min each on 16 vCPUs (AMD EPYC).", "r²SCAN relaxation, 2 runs (3 atoms): 6 s (12×12×12 k-mesh, 6 steps) and 16 s (10,164 k-points, 7 steps) on 4 vCPUs (AMD EPYC).", "r²SCAN relaxation, 3 runs (60 atoms, 100 k-points, 5 steps): from 95 s to 4.6 min (spin-polarised) on 16 vCPUs (AMD EPYC), summing to 9.8 min.", "r²SCAN single point with band energies (3 atoms, 2,028 k-points, bands at 580 k-points): 6 s on 4 vCPUs (AMD EPYC).", "The learned potential PET-OMat, relaxations of the shaken end members, with the choice of their supercell (60 atoms): 19 s on 4 vCPUs (Intel Xeon).", "icet and the learned potential PET-OMat, search for a special quasirandom structure, and its relaxation to start DFT from (60 atoms): 22 s on 4 vCPUs (Intel Xeon).", "Together these used 3.7 vCPU-hours.", "Its runs, timed or not, include those on its pure end members."]}}